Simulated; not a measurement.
{"formula": "MgSnP2", "space_group": "I-42d", "property": "surface energy and band edges", "of": {"face": "(0 0 1)", "termination": "half a plane of P, with MgSn at 1.44 Å beneath it as cut"}, "method": {"name": "r²SCAN on a slab, with HSE06 for the band edges that are marked so", "program": "dft", "known_error": "In our tests on ten faces, ionisation energies were on average 0.4 eV off in HSE06 and 0.8 in r²SCAN, and up to 1.1 and 1.7 too low (MgO), and seven faces' affinities 0.3 and 0.4 eV off on average, and up to 0.9 and 1.2; the surface energy is untested."}, "notes": ["The band edges are the crystal's own, and leave out the face's states in the gap.", "The cut leaves half of one plane on each side, and a face that ends in a whole plane can have very different values.", "The cut breaks 5.7 Mg–P (2.55 Å) and 5.7 Sn–P (2.52 Å) bonds per nm², for the two new faces together.", "The slab is bare and stoichiometric. A learned potential (PET-OMat) chose its cut and starting positions, from which r²SCAN relaxed it, with its middle held. A reconstruction may have been missed.", "The values leave out spin–orbit coupling.", "The remaining notes are on the crystal's structure and ground state.", "The gap in r²SCAN is typically 20 to 30% too narrow, by our tests."], "caution": "Some of these results are doubtful; see the notes after them.", "values": {"surface_energy_J_per_m2": 0.86, "ionisation_energy_eV": 5.66, "electron_affinity_eV": 3.89, "ionisation_energy_hse06_eV": 5.91, "electron_affinity_hse06_eV": 3.81, "gap_at_face_eV": 0.52, "filled_surface_states_above_valence_top_eV": 0.62, "empty_surface_states_below_conduction_bottom_eV": 0.62, "tensile_surface_stress_averaged_over_directions_N_per_m": 1.0, "outer_atoms_move_out_from_slab_middle_A": {"P": 0.04}}, "structure": {"cell": {"a": 5.901, "c": 11.496}, "sites": [["Mg", "4a", 0, 0, 0], ["Sn", "4b", 0, 0, 0.5], ["P", "8d", 0.2537, 0.25, 0.125]], "relaxed_in": "r²SCAN", "starting_structure": "a calculated one from the Materials Project", "slab": {"atoms": 64, "thickness_A": 23.0, "surface_cell": {"a": 5.9, "b": 11.8, "gamma": 90.0}}}, "ground_state": {"method": "r²SCAN", "program": "dft", "energy_above_hull_meV_per_atom": 0, "magnetic_order": "none"}, "notes_on_the_results": {"notes": ["Relaxing forms new P–P bonds of 2.20 Å.", "It moves Sn atoms by up to 1.0 Å, so the values are of a face that has rearranged, and may no longer end as it was cut."]}, "run_times": {"this_property": ["The learned potential PET-OMat, first guess at the structure, which DFT may not use (8 atoms): 10 s on 4 vCPUs (AMD EPYC).", "The learned potential PET-OMat, screening and relaxations of candidate slabs, 3 runs (at most 128 atoms): from 59 s (1 face) to 4.2 min (13 faces) on 16 vCPUs (AMD EPYC), summing to 6.3 min.", "r²SCAN relaxation in a fixed cell, 8 runs (cell with vacuum): from 18 s (24 atoms, 9 k-points, 7 steps) to 2.2 min (48 atoms, 6 k-points, 12 steps) on 16 vCPUs (AMD EPYC), summing to 7.4 min.", "r²SCAN single point, 10 runs: from 12 s (8 atoms, 54 k-points) to 3.3 min (8 atoms, 1,040 k-points) on 4 vCPUs (Intel Xeon), summing to 11 min.", "r²SCAN single point, 17 runs: from 12 s (16 atoms, 90 k-points) to 3.1 min (64 atoms, 40 k-points, cell with vacuum) on 16 vCPUs (AMD EPYC), summing to 14 min.", "r²SCAN single point with band energies, 4 runs (cell with vacuum): from 39 s (40 atoms, 9 k-points, bands at 20 k-points) to 1.9 min (64 atoms, 8 k-points, bands at 18 k-points) on 16 vCPUs (AMD EPYC), summing to 5.7 min.", "r²SCAN single point with band energies, 2 runs (8 atoms, bands at 1 k-point): 8 s (32 k-points) and 10 s (75 k-points) on 4 vCPUs (Intel Xeon).", "HSE06 single point with band energies (8 atoms, 75 k-points, bands at 3 k-points): 14 s on 16 vCPUs (AMD EPYC).", "HSE06 single point, 4 runs (cell with vacuum): from 1.9 min (24 atoms, 4 k-points) to 22 min (48 atoms, 6 k-points) on 16 vCPUs (AMD EPYC), summing to 51 min.", "Together these used 23 vCPU-hours.", "These runs were for 6 cuts of its faces together."]}}